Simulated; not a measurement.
{"formula": "LiBr", "space_group": "Fm-3m", "property": "relaxed structure and ground state", "method": {"name": "rVV10", "program": "VASP 6.6.1", "in_general": "The crystal is relaxed with density functional theory in VASP, a plane-wave PAW code, using rVV10, a nonlocal van der Waals functional, with spin. DFT starts from a learned potential's guess (PET-MAD or PET-OMat) where that lies near the starting structure, and from the starting structure too where the guess goes far. A few collinear magnetic orders are tried wherever a moment survives, and the relaxation keeps the starting symmetry unless such an order lowers it. All this is at 0 K, for perfectly ordered crystals, without zero-point energy, spin–orbit coupling or a Hubbard U. VASP gives the energies, forces and stresses, and our own optimiser moves the atoms and the cell, with the stress corrected for the finite cutoff."}, "structure": {"cell": {"a": 5.485}, "sites": [["Li", "4a", 0, 0, 0], ["Br", "4b", 0.5, 0.5, 0.5]], "relaxed_in": "rVV10", "starting_structure": "a measured one from the Crystallography Open Database", "before_relaxation": {"space_group": "Fm-3m", "cell": {"a": 5.501}, "sites": [["Li", "4a", 0, 0, 0], ["Br", "4b", 0.5, 0.5, 0.5]]}}, "values": {"volume_Å3_per_atom": 20.63, "density_g_per_cm3": 3.49, "formation_energy_eV_per_atom": -1.597, "band_gap_eV": 4.74, "least_direct_gap_eV": 4.74, "magnetic_order": "none"}, "measured": ["Measured at an unlisted temperature: a = 5.501 Å (Wyckoff, Crystal Structures, volume 1, 1963; COD 9008664). The relaxed volume is 0.9% smaller."], "notes_on_the_results": {"notes": ["Relaxed LiBr: space group Fm-3m, 2 atoms in the primitive cell, 20.63 Å³ per atom, 3.49 g/cm³", "Neighbours: Li has 6 Br at 2.74 Å [LiBr₆ octahedron]. Br has 6 Li at 2.74 Å. The shortest Li–Li distance is 3.88 Å.", "Formation energy: −1.597 eV per atom, from bcc Li (space group Im-3m) and solid Br₂ (space group Cmce).", "Magnetism: no moments survive from a start with parallel spins.", "Band gap (rVV10): 4.74 eV, direct, at Γ. The valence bands are as high at a point near k = (0.18, 0.18, 0), to within 0.01 eV. Here k is in the reciprocal axes of the conventional cell."]}, "run_times": {"this_calculation": ["VASP, rVV10 single point, 2 runs (2 atoms): 7 s (5×5×5 k-mesh, spin-polarised, light settings) and 8 s (8×8×8 k-mesh) on 16 vCPUs.", "The learned potential PET-OMat, finite-difference Hessian to precondition DFT's relaxation (2 atoms): 9 s on 4 vCPUs (AMD EPYC).", "VASP, rVV10 relaxation (2 atoms, 5×5×5 k-mesh, 3 steps): 20 s on 16 vCPUs (Intel Xeon).", "VASP, rVV10 single point with band energies (2 atoms, 6×6×6 k-mesh, bands at 77 k-points): 17 s on 16 vCPUs (AMD EPYC).", "Together these used 14 vCPU-minutes."]}}